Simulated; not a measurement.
{"formula": "Y2TiO5", "space_group": "Pnma", "property": "point defect", "of": {"defect": "Ti on Y's site", "site": ["Y", "4c", 0.1363, 0.25, 0.5563]}, "method": {"name": "DD-RSH-CAM supercell at one k-point, with the atoms held where r²SCAN left them after a search in PBEsol, and corrected for its size", "program": "VASP 6.6.1, with our DFT code for the band gap and the permittivities, and pydefect 0.10.1 for the correction", "known_error": "This sort of defect wasn't checked systematically, but donors' levels deeper than 0.1 eV were 0.4 eV from measured ones on average, and anion vacancies' 0.2 eV."}, "notes": ["Charges from +2 to −1 were calculated, in a supercell of 96 atoms whose images lie 10.3 Å apart. There, at one mean-value k-point, away from Γ, VASP relaxed twelve defect structures with PBEsol, and then, with r²SCAN, the best at each charge that the defect held. A relaxation stops, often at its first step in the second functional, once it is predicted to gain under 4 meV more in the first or 8 meV in the second, and that gain is counted. One that runs out of steps may have up to 50 meV left. The size correction (after Kumagai and Oba) uses a static permittivity of 12.9 to 17.0 by axis. Of two sites it is on the one that is lowest at a charge of +1, by 0.08 eV in PBEsol. Its other charges were started only there, and on another site its levels may differ.", "VASP then ran DD-RSH-CAM on four of the defect's structures and on the perfect cell, with the atoms held. Those are the states that were stable in r²SCAN or might become so, and the hybrid hasn't tested any other charge. The valence-band top is the perfect cell's highest level, moved by r²SCAN's step from its k-point to the true top, and the gap of 6.9 eV is DD-RSH-CAM's by our DFT code. DD-RSH-CAM's share of exact exchange falls from 100% at short range to 24% at long range, which is the inverse of the crystal's electronic permittivity, and is half way between at 0.3 Å. Where a band edge is made of d levels whose shell isn't full, DD-RSH-CAM's gap can be far too wide: by 1 to 3 eV in the monoxides from MnO to NiO (Liu et al., 2020, J. Phys.: Condens. Matter 32, 015502). In our tests it is 0.7 eV too wide in TiO₂, whose shell is empty, and in LiCoO₂, whose cobalt has no moment, it is 6.5 eV where HSE06 gives 4.2.", "Where Ti has a partly filled d or f shell, its levels are less sure, since its structures and spins are r²SCAN's, and a hybrid too can misplace such a shell.", "The remaining notes are on the crystal's structure and ground state.", "In a wide-gap oxide of Ti, V, Nb, Ta, Mo or W, the gap in r²SCAN is typically 0 to 15% below the measured edge of absorption, by our tests."], "caution": "Some of these results are doubtful; see the notes after them.", "structure": {"cell": {"a": 10.34, "b": 3.687, "c": 11.242}, "sites": [["Y", "4c", 0.1158, 0.25, 0.2232], ["Y", "4c", 0.1363, 0.25, 0.5563], ["Ti", "4c", 0.1735, 0.25, 0.8809], ["O", "4c", 0.0063, 0.25, 0.846], ["O", "4c", 0.2248, 0.25, 0.0429], ["O", "4c", 0.256, 0.25, 0.7299], ["O", "4c", 0.2653, 0.25, 0.3836], ["O", "4c", 0.4944, 0.25, 0.1052]], "relaxed_in": "r²SCAN", "starting_structure": "a calculated one from the Materials Project"}, "values": {"host_band_gap_eV": 6.91, "transition_levels": [{"charges": "+2/+1", "above_valence_band_eV": 1.49, "below_conduction_band_eV": 5.42}, {"charges": "+1/0", "above_valence_band_eV": 3.71, "below_conduction_band_eV": 3.2}]}, "ground_state": {"method": "r²SCAN", "program": "our DFT code", "energy_above_hull_meV_per_atom": 0, "magnetic_order": "none"}, "notes_on_the_results": {"notes": ["As the Fermi level rises through the gap, the defect's charge goes from +2 to +1, then 0. (+2/+1) lies 1.49 eV above the valence-band top and 5.42 eV below the conduction-band bottom. (+1/0) lies 3.71 eV above the valence-band top and 3.20 eV below the conduction-band bottom. No negative state was found to be stable in the gap.", "Counting from the valence-band top, the study from r²SCAN's energies, in HSE06's gap of 5.2 eV, has (+2/+1) at 0.59 eV; (+1/0) at 3.75 eV; (0/−1) at 5.12 eV. That puts (+2/+1) 4.60 eV, (+1/0) 1.43 eV and (0/−1) 0.07 eV below HSE06's conduction-band bottom.", "At a charge of +1, it has 7 O at 1.92 to 2.45 Å, where Y had 7 O at 2.31 to 2.36 Å. At a charge of 0, with one unpaired electron and 98% of the atoms' spin on one Ti, it has 7 O at 2.08 to 2.33 Å, where Y had 7 O at 2.31 to 2.36 Å. At a charge of +2, with one unpaired electron and 67% of the atoms' spin on one O, it has 6 O at 1.87 to 2.31 Å, where Y had 7 O at 2.31 to 2.36 Å (of which 1 O is now 2.70 Å away), and lies 0.3 Å off the site.", "At a charge of +2, DD-RSH-CAM leaves a force of 1.5 eV/Å, net of any in the perfect cell, on an atom, so that state might gain up to some tenths of an eV by relaxing.", "Places off the site weren't searched at a charge of +1, and so small an ion may lie lower at one. Only the nearest neighbours are listed, so longer bonds may be left out.", "In the study in r²SCAN, the last hole at a charge of +2 is bound hardly more deeply, if at all, than one that traps itself in the perfect crystal, which gains 0.65 eV with its self-interaction avoided. So it may belong or pass to the host, and that charge may not be stable."]}, "run_times": {"this_property": ["Our DFT code, r²SCAN DFPT permittivity and Born charges with their ground state (32 atoms, 24 k-points, further k-points of its own for the field's response): 17 s on 16 vCPUs (AMD EPYC).", "Our DFT code, RPA@r²SCAN dielectric matrix at one q-point with its ground state (32 atoms, 3 k-points, 1,788 empty bands, 150 eV screening cutoff): 65 s on 16 vCPUs (AMD EPYC).", "Our DFT code, DD-RSH-CAM single point (32 atoms, 12 k-points): 1.8 min on 16 vCPUs (AMD EPYC).", "Our DFT code, DD-RSH-CAM's screened stand-in single point with band energies (32 atoms, 12 k-points, bands at 3 k-points): 2.7 min on 16 vCPUs (AMD EPYC).", "Our DFT code, r²SCAN single point (32 atoms, 24 k-points): 18 s on 4 vCPUs (AMD EPYC).", "Our DFT code, HSE06 single point with band energies (32 atoms, 12 k-points, bands at 3 k-points): 1.8 min on 16 vCPUs (AMD EPYC).", "Our DFT code, r²SCAN single point with band energies (32 atoms, 48 k-points, bands at 4 k-points): 40 s on 4 vCPUs (AMD EPYC).", "Our DFT code, r²SCAN DFPT Γ-point phonons, permittivity and Born charges with their ground state (32 atoms, 24 k-points, further k-points of its own for the field's response): 83 s on 16 vCPUs (AMD EPYC).", "pydefect, finite-size charge corrections, 15 runs: 2 to 3 s each on 4 vCPUs, summing to 44 s.", "Its runs, timed or not, include those on the perfect crystal, and the semilocal search for the defect's structures."]}}